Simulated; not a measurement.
{"series": "Loss of Me from MMe3(acac) as a radical, in the gas", "what_changes": "the central atom, M", "about": "These values are gathered from the members' own records, and the series may have further members that aren't given here. A pair of members is compared in the methods that have both. The methods disagree on it if two put it in opposite orders, each by more than any stated margin, and it's otherwise too close to tell if one is within that margin. Signs are counted likewise. A percentage is null where the mean size is within the margin. Agreement between methods doesn't show that they're right.", "quantities": [{"quantity": "the reaction's enthalpy at 298 K, in kJ/mol", "methods_and_checks": ["Single points, in Gaussian bases, on PBE0-D3(BJ) structures, with shared vibrational and spin–orbit terms. CCSD(T) is in a triple-zeta basis, with MP2's correction to quadruple zeta. A member may never have been made. The check that follows covers only the members that are marked as within it. On 36 measured main-group bond enthalpies (nearly all to H, halogens or alkyls, and none of them to Ga or In), ωB97M-V is off by a mean of 10 kJ/mol (3.1%), and passes the marks that were set beforehand."], "members": [{"member": "SiMe3(acac)", "note": "It's within the check.", "ωB97M-V": 184.3, "PBE0-D3(BJ)": 171.2, "r²SCAN-D4": 152.0, "ωB97M(2)": 189.3, "CCSD(T)": 177.3}, {"member": "GeMe3(acac)", "note": "It's within the check.", "ωB97M-V": 247.4, "PBE0-D3(BJ)": 227.2, "r²SCAN-D4": 211.5, "ωB97M(2)": 248.4, "CCSD(T)": 236.9}, {"member": "SnMe3(acac)", "note": "It's within the check.", "ωB97M-V": 281.5, "PBE0-D3(BJ)": 268.9, "r²SCAN-D4": 249.3, "ωB97M(2)": 285.7, "CCSD(T)": 281.4}], "agreement": {"margin": 4.0, "all methods": {"on_each_member's_sign": {"agree": 3, "disagree": 0}, "on_each_pair's_order": {"agree": 3, "disagree": 0}}, "PBE0-D3(BJ) against ωB97M-V": {"on_each_member's_sign": {"agree": 3, "disagree": 0}, "on_each_pair's_order": {"agree": 3, "disagree": 0}, "mean_difference": -15.3, "mean_absolute_difference_as_percent_of_the_mean_size": 6.4, "mean_absolute_difference_in_changes_between_members_as_percent_of_their_mean_size": 7.8}, "r²SCAN-D4 against ωB97M-V": {"on_each_member's_sign": {"agree": 3, "disagree": 0}, "on_each_pair's_order": {"agree": 3, "disagree": 0}, "mean_difference": -33.5, "mean_absolute_difference_as_percent_of_the_mean_size": 14.1, "mean_absolute_difference_in_changes_between_members_as_percent_of_their_mean_size": 3.8}, "ωB97M(2) against ωB97M-V": {"on_each_member's_sign": {"agree": 3, "disagree": 0}, "on_each_pair's_order": {"agree": 3, "disagree": 0}, "mean_difference": 3.4, "mean_absolute_difference_as_percent_of_the_mean_size": 1.4, "mean_absolute_difference_in_changes_between_members_as_percent_of_their_mean_size": 4.1}, "CCSD(T) against ωB97M-V": {"on_each_member's_sign": {"agree": 3, "disagree": 0}, "on_each_pair's_order": {"agree": 3, "disagree": 0}, "mean_difference": -5.87, "mean_absolute_difference_as_percent_of_the_mean_size": 2.5, "mean_absolute_difference_in_changes_between_members_as_percent_of_their_mean_size": 10.7}}}, {"quantity": "the length of the bond that breaks, in Å", "methods_and_checks": ["Relaxed in PBE0-D3(BJ), in the DFT code. On 33 measured gas-phase bond lengths, PBE0-D3(BJ) is off by a mean of 0.009 Å (0.5%), and passes the marks that were set beforehand."], "members": [{"member": "SiMe3(acac)", "PBE0-D3(BJ)": 1.864}, {"member": "GeMe3(acac)", "PBE0-D3(BJ)": 1.949}, {"member": "SnMe3(acac)", "PBE0-D3(BJ)": 2.159}]}]}